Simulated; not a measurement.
{"formula": "Y2O3", "space_group": "Ia-3", "property": "sound speeds, the Debye temperature, and rough estimates of the thermal conductivity", "method": {"name": "Christoffel's equation for sound, starting from the crystal as relaxed in r²SCAN+D4", "program": "dft", "run_in": "r²SCAN+D4", "by_quantity": ["Debye temperature, longitudinal speed of sound, transverse speed of sound: r²SCAN+D4, from the elastic constants"], "in_general": "The elastic constants, from strained cells in the ground state's own method, give the speeds and the Debye temperature. Cahill's model gives the conductivity of a glass, and Slack's formula a rough one for the crystal, with no scattering calculated and the anharmonicity guessed from Poisson's ratio. In our test on 51 measured crystals, with r²SCAN's elastic constants, Slack's was typically off by a factor of 2.6, either way. The ground state's own program gives the stresses. Our own scripts fit the elastic constants to them, and apply the published formulas."}, "structure": {"cell": {"a": 10.589}, "sites": [["Y", "8a", 0, 0, 0], ["Y", "24d", 0.2825, 0, 0.25], ["O", "48e", 0.0983, 0.1409, 0.6298]], "relaxed_in": "r²SCAN+D4", "starting_structure": "a measured one from the Crystallography Open Database"}, "values": {"longitudinal_sound_speed_of_a_polycrystal_in_km/s": 6.88, "shear_sound_speed_of_a_polycrystal_in_km/s": 3.63, "Debye_mean_of_the_sound_speeds_in_km/s": 4.05, "highest_sound_speed_in_any_direction_in_km/s": 7.05, "lowest_sound_speed_in_any_direction_in_km/s": 3.31, "acoustic_impedance_of_a_polycrystal_in_MRayl": 34.8, "Debye_temperature_from_the_elastic_constants_in_K": 490, "least_lattice_thermal_conductivity_at_300_K_by_Cahill's_model_in_W/(m_K)": 1.09, "lattice_thermal_conductivity_at_300_K_by_Slack's_formula_in_W/(m_K)": 3.5}, "notes_on_the_results": {"notes": ["Sound, from the elastic constants by the DFT code's r²SCAN+D4: in a polycrystal 6.88 km/s lengthwise and 3.63 in shear, from a bulk modulus of 151 GPa, a shear modulus of 66.4 GPa and a density of 5.05 g/cm³. Its acoustic impedance is 34.8 MRayl.", "The three waves' speeds in km/s are 6.66, 3.86 and 3.86 along a. Over all directions they range from 3.31 to 7.05.", "Debye temperature: 490 K, from a mean speed of 4.05 km/s, which is over the single crystal's directions and weights the slowest waves most.", "Cahill's model gives 1.09 W/(m K) at 300 K for the conductivity that its lattice would have as a glass, which is roughly the least that it could have.", "Slack's formula gives 3.5 W/(m K) at 300 K, for 40 atoms in the primitive cell and a Grüneisen parameter of 1.82, which is only guessed from Poisson's ratio, 0.31. No scattering of phonons was calculated.", "A scan of these strained cells with the program dftd4 found no sharp step in D4."]}, "run_times": {"this_calculation": ["r²SCAN+D4 relaxation in a fixed cell for the elastic constants, 3 runs (40 atoms, 32 k-points): from 17 s (3 steps) to 2.0 min (5 steps) on 16 vCPUs, summing to 3.1 min.", "dftd4, D4 dispersion coefficients under strain (40 atoms): 1 s on 4 vCPUs (AMD EPYC).", "Together these used 50 vCPU-minutes."]}}